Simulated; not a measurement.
{"formula": "Mn2(PO4)3", "space_group": "R-3", "property": "magnetic moments under pressure", "method": {"name": "r²SCAN+U (U = 1.7 eV on Mn), from cells of slightly less and more volume with the shape and atoms relaxed, at 0 K", "program": "dft", "known_error": "In our tests of r²SCAN on three strongly magnetic metals, the net moment's fall with pressure was within 12% of the measured one in two of them, but three times too small in YFe₂, and in 29 crystals whose d ln m/d ln V was 1 or more, another meta-GGA found no magnetic order in half, and typically differed by a factor of two in the rest."}, "notes": ["The remaining notes are on the crystal's structure and ground state.", "r²SCAN+U can choose the wrong magnetic order, or give one to a crystal that really has none."], "caution": "The crystal's structure or ground state is in some doubt; see the notes after the results.", "structure": {"cell": {"a": 8.086, "c": 21.431}, "sites": [["Mn", "6c", 0, 0, 0.14], ["Mn", "6c", 0, 0, 0.3531], ["P", "18f", 0.0005, 0.2853, 0.7494], ["O", "18f", 0.0033, 0.8104, 0.1889], ["O", "18f", 0.0331, 0.1989, 0.0875], ["O", "18f", 0.0833, 0.2168, 0.6972], ["O", "18f", 0.092, 0.2218, 0.403]], "relaxed_in": "r²SCAN+U (U = 1.7 eV on Mn)", "starting_structure": "a calculated one from the Materials Project"}, "values": {"log_moment_slope_with_log_volume": 0.18, "hydrostatic_bulk_modulus_GPa": 74.5}, "ground_state": {"method": "r²SCAN+U", "program": "dft", "energy_above_hull_meV_per_atom": 82, "magnetic_order": "ferrimagnetic", "kind_of_order_is_decided_in_this_method": false}, "notes_on_the_results": {"notes": ["With 2% less and more volume (steps of 0.02 in ln V), and the shape and atoms relaxed, in the same magnetic order, the pressure changes by +1.56 and −1.42 GPa, which is a bulk modulus of 74.5 GPa. Each 1% of volume changes a by 0.33% and c by 0.34%.", "The integral of the spin density's size, which is 0.43 μB per atom, changes by −0.37% when squeezed and by +0.36% when stretched, so d ln m/d ln V is 0.18. The net moment doesn't change.", "The remaining notes are on the crystal's structure and ground state.", "The magnetic order is undecided, since the lowest states are too close to rank with confidence.", "The ground state's Fermi level lies about 0.1 eV below a gap of about 1.9 eV, with 2 holes between them for every 34 atoms.", "The crystal comes out as a metal with its U, which suits insulators: a U favours moments, and an order of charges or orbitals that would open a gap can be missed."]}, "run_times": {"this_property": ["r²SCAN+U relaxation in a fixed cell, 9 runs (34 atoms, 6×6×6 k-mesh, spin-polarised): from 2.9 min (1 step) to 8.8 min (7 steps) on 16 vCPUs (AMD EPYC), summing to 52 min."]}}